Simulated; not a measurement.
{"formula": "BaInSn3", "space_group": "Cmcm", "property": "electric field gradients and quadrupole couplings", "method": {"name": "r²SCAN", "program": "dft", "known_error": "In our tests on 74 crystals, 83 quadrupole couplings of various elements lay typically 10% from the measured ones, and within 25% four times in five, though small ones can be far off."}, "notes": ["The gradients are for atoms at rest. Vzz is the tensor's principal value of largest size. A coupling is the size of eQVzz/h, for the isotope's tabulated quadrupole moment Q (Stone, IAEA, INDC(NDS)-0833, 2021). A site's number counts its element's sites in the structure's order.", "Spin–orbit coupling is left out, which can move the gradients at and beside In and Sn. In our tests it moved some heavy elements' by next to nothing, and Bi's in Bi₂Se₃ by over half.", "The remaining notes are on the crystal's structure and ground state.", "r²SCAN puts grey tin, the reference for Sn, about 0.1 eV per atom too far below white tin, the metal (against the real difference in Mehl et al., arXiv:2010.07168). So a metal's formation energy can be about 0.1 eV too high for each Sn atom, as our fit to measured intermetallics also finds, with a wide scatter. That changes its energy above the hull only where elemental Sn is a competing phase."], "caution": "Some of these results are doubtful; see the notes after them.", "structure": {"cell": {"a": 7.854, "b": 10.696, "c": 7.618}, "sites": [["Ba", "4c", 0, 0.244, 0.25], ["In", "4c", 0, 0.6211, 0.25], ["Sn", "4c", 0, 0.8898, 0.25], ["Sn", "8e", 0.2585, 0, 0]], "relaxed_in": "r²SCAN", "starting_structure": "a calculated one from the Alexandria database"}, "values": {"sites": {"Ba": {"Vzz_1e21_V_per_m2": -4.04, "asymmetry": 0.2, "isotope": "137Ba", "quadrupole_coupling_size_MHz": 23.0, "highest_NQR_line_MHz": 11.6}, "In": {"Vzz_1e21_V_per_m2": -3.52, "asymmetry": 0.1, "Vzz_axis": "along b (towards a neighbouring Sn)", "isotope": "115In", "quadrupole_coupling_size_MHz": 65.8, "highest_NQR_line_MHz": 11.0}, "Sn1": {"Vzz_1e21_V_per_m2": -9.73, "asymmetry": 0.31}, "Sn2": {"Vzz_1e21_V_per_m2": -16.1, "asymmetry": 0.15}}}, "ground_state": {"method": "r²SCAN", "program": "dft", "energy_above_hull_meV_per_atom": 41, "magnetic_order": "none"}, "notes_on_the_results": {"notes": ["By Löwdin's projections, In's p orbital along the axis of Vzz holds 0.73 electrons, and the two across it 0.69 each on average. These counts move charge from anions to cations, so they compare only between sites with like neighbours, and to about 0.03 electron. In our tests an imbalance of under 0.2 electron followed the gradient poorly.", "At Ba, Sn1 and Sn2, a coarser mesh of k-points may change the gradient by up to a quarter, or by 0.04 × 10²¹ V/m² where it is small."]}, "run_times": {"this_property": ["r²SCAN single point with electric field gradients, 2 runs (10 atoms): 20 s (576 k-points) and 30 s (1,344 k-points) on 16 vCPUs (AMD EPYC).", "r²SCAN single point (10 atoms, 288 k-points): 42 s on 4 vCPUs (AMD EPYC).", "Together these used 16 vCPU-minutes."]}}